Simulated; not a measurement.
{"formula": "HfTi4Se8", "space_group": "R-3m", "property": "relaxed structure and formation energy", "method": {"name": "r²SCAN", "program": "dft", "known_error": "On compounds other than oxides and halides in our tests, it missed measured formation enthalpies by 0.06 eV per atom and volumes by 1.6% on average. Its competing phases and elements may have used any of our builds. Put on one zero, their energies agreed within 0.13 meV per atom in nine of ten, but about one magnetic run in fifty ended in another state."}, "notes": ["A learned potential took the relaxation's first steps, and DFT finished it. No distortion of lower symmetry was looked for, except any that an order of spins or orbitals brings, so the crystal may be unstable against one.", "The values with spin–orbit coupling rest on a further run, with no atom moved and the spins started along c. All the others leave it out.", "The hull is built from a list of measured and predicted phases of these elements, in the same method. Most of those were relaxed by a learned potential and then loosely by DFT, which in a few left the potential's cell as it was.", "In our tests the cohesive energies of 22 transition metals missed by 0.4 eV per atom on average, and a compound carries its elements' errors in proportion.", "The states at the Fermi level are averaged over about 0.1 eV.", "A label such as Ti1 counts that element's sites, in the structure's order.", "The formation energy is relative to hcp Hf, ω-Ti (lower in r²SCAN than its usual form) and trigonal Se.", "Our list of phases has no other structure of this formula, so none was compared.", "Without a U, r²SCAN can turn an insulating sulfide or selenide with moments into a metal, as r²SCAN did GaV₄S₈ in our tests, though most such metals had no gap in HSE06 either.", "r²SCAN can give a metal moments that are too large, or that the real one lacks, and can choose the wrong order."], "structure": {"cell": {"a": 7.276, "c": 18.519}, "sites": [["Hf", "3a", 0, 0, 0], ["Ti", "3b", 0, 0, 0.5], ["Ti", "9d", 0.5, 0, 0.5], ["Se", "6c", 0, 0, 0.2456], ["Se", "18h", 0.1635, 0.8365, 0.5834]], "relaxed_in": "r²SCAN", "before_relaxation": {"source": "a calculated one from the Alexandria database", "space_group": "R-3m", "cell": {"a": 7.224, "c": 18.692}, "sites": [["Hf", "3a", 0, 0, 0], ["Ti", "3b", 0, 0, 0.5], ["Ti", "9d", 0.5, 0, 0.5], ["Se", "6c", 0, 0, 0.2464], ["Se", "18h", 0.1625, 0.8375, 0.5838]]}}, "values": {"formation_energy_eV_per_atom": -1.357, "energy_above_hull_meV_per_atom": 47, "cohesive_energy_eV_per_atom": 4.84, "band_gap_eV": 0.0, "states_at_fermi_level_per_eV_per_atom": 0.43, "unenhanced_sommerfeld_coefficient_mJ_per_K2_per_mol_of_atoms": 1.01, "density_g_per_cm3": 5.88, "volume_Å3_per_atom": 21.77, "magnetic_order": "ferrimagnetic", "kind_of_order_is_decided_in_this_method": true, "net_moment_μB_per_formula_unit": 1.09, "formation_energy_with_spin_orbit_eV_per_atom": -1.355, "band_gap_with_spin_orbit_eV": 0.0, "states_at_fermi_level_with_spin_orbit_per_eV_per_atom": 0.46, "dimensions_of_bonding": 3, "is_polar": false, "nearest_neighbours_Å": {"Ti–Se": 2.56, "Hf–Se": 2.64}, "neighbours": {"Hf": "6 Se at 2.64 Å [HfSe₆ octahedron]", "Ti1": "6 Se at 2.57 Å [TiSe₆ octahedron]", "Ti2": "6 Se (2 at 2.56 and 4 at 2.62 Å) [TiSe₆ octahedron]", "Se1": "3 Ti at 2.56 Å", "Se2": "3 Ti (1 at 2.57 and 2 at 2.62 Å) and 1 Hf at 2.64 Å"}, "shortest_distances_of_other_pairs_Å": {"Ti–Ti": 3.64, "Hf–Ti": 3.73}, "lowest_mixture_of_other_formulas": [{"formula": "Ti2Se3", "space_group": "P2_1/m", "share_of_atoms": 0.769, "formation_energy_eV_per_atom": -1.359, "structure_is_from": "OQMD"}, {"formula": "HfSe2", "space_group": "P-3m1", "share_of_atoms": 0.231, "formation_energy_eV_per_atom": -1.554, "structure_is_from": "the Materials Project"}], "energy_above_that_mixture_meV_per_atom": 47}, "notes_on_the_results": {"notes": ["Through its 6 Se, Hf shares edges with 6 Ti, and corners with 6 Ti. Through its 6 Se, Ti1 shares edges with 6 Ti, and corners with 6 Hf. Through its 6 Se, Ti2 shares edges with 2 Hf and 6 Ti."]}, "run_times": {"relaxation_and_ground_state": ["The learned potential PET-MAD, first guess at the structure, which DFT may not use (13 atoms): 14 s on 4 vCPUs (AMD EPYC).", "r²SCAN single point (13 atoms, 50 k-points, spin-polarised): 8.6 min on 4 vCPUs (Intel Xeon).", "r²SCAN single point (26 atoms, 108 k-points, spin-polarised, light settings): 83 s on 16 vCPUs (AMD EPYC).", "r²SCAN relaxation, 2 runs (spin-polarised): 18 s (13 atoms, 5×5×5 k-mesh, 5 steps) and 1.8 min (26 atoms, 72 k-points, 4 steps) on 16 vCPUs.", "r²SCAN single point (13 atoms, 196 k-points, light settings): 25 s on 4 vCPUs (Intel Xeon).", "r²SCAN single point, 13 runs (spin-polarised): from 7 s (13 atoms, 196 k-points, light settings) to 76 s (26 atoms, 200 k-points) on 16 vCPUs, summing to 6.3 min.", "r²SCAN single point with band energies (13 atoms, 400 k-points, bands at 101 k-points, spin-polarised): 51 s on 16 vCPUs (Intel Xeon).", "r²SCAN single point with density of states (13 atoms, 4×4×4 k-mesh, 8×8×8 k-mesh for the density of states, spin-polarised): 13 s on 16 vCPUs (AMD EPYC).", "r²SCAN+SOC single point with density of states (13 atoms, 4×4×4 k-mesh, 8×8×8 k-mesh for the density of states): 2.0 min on 16 vCPUs (Intel Xeon).", "Together these used 4.0 vCPU-hours."]}}